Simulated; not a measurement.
{"material": "amorphous C₅₃Si₄₇ at 2.746 g/cm³", "nominal_atomic_percent": {"C": 53.0, "Si": 47.0}, "how_its_cells_were_made": "Learned potentials (NEPs) cooled 6 melts of about 100 atoms (starting temperature 3700 to 4000 K) at 8.5 to 32 K/ps, at the stated density. Of several coolings of each, the amorphous one of lowest energy was annealed by the learned potential PET-MAD. The amorphous ones were 1 from NEP89 and 4 from the NEP fitted to PBEsol. VASP, in r²SCAN+rVV10 without spin, then relaxed each glass's atoms at 0 K. Springs hindered gas molecules from forming while it was hot. The density is an input. So fast a quench leaves far more dangling bonds than a real film has, and the composition may really crystallise or unmix.", "remarks": ["Some of these results are doubtful; see the notes after them."], "cell": "Number 3 of 5. One cell's values scatter about the glass's.", "atoms_in_the_cell": {"C": 53, "Si": 47}, "structure": {"method": "A learned potential's quench, last relaxed in r²SCAN+rVV10 by our DFT code.", "cubic_cell_side_angstrom": 10.577, "positions_angstrom": {"C": [[8.46, 2.12, 2.73], [5.54, 6.44, 7.48], [6.45, 3.81, 8.81], [4.84, 5.72, 4.67], [6.57, 1.58, 6.46], [1.61, 9.66, 0.6], [3.53, 8.68, 8.7], [6.63, 4.21, 3.09], [7.57, 4.75, 6.03], [1.74, 3.56, 8.46], [9.73, 9.41, 9.32], [8.48, 4.06, 0.42], [4.2, 4.86, 1.7], [10.11, 6.51, 6.19], [3.47, 0.51, 6.09], [9.77, 4.83, 3.46], [9.23, 3.48, 7.92], [4.22, 3.52, 6.71], [1.69, 0.6, 8.56], [7.61, 9.71, 1.06], [8.85, 9.96, 1.85], [10.41, 1.69, 0.18], [5.77, 3.07, 3.82], [1.92, 6.41, 3.67], [2.83, 0.55, 3.13], [4.64, 9.97, 0.78], [8.78, 9.81, 6.39], [1.1, 4.7, 0.93], [5.9, 7.53, 2.46], [9.12, 7.04, 1.04], [5.94, 10.56, 3.68], [3.39, 8.75, 3.45], [3.66, 5.47, 9.25], [5.98, 2.12, 0.95], [2.89, 2.11, 0.65], [1.11, 3.22, 5.71], [4.6, 1.27, 8.84], [0.7, 1.91, 2.9], [8.4, 6.42, 8.69], [3.21, 7.2, 0.86], [7.79, 1.23, 9.21], [1.72, 1.15, 3.69], [8.59, 2.43, 4.14], [10.2, 8.06, 3.92], [0.96, 6.87, 9.22], [6.28, 6.59, 10.38], [6.6, 9.34, 8.68], [7.27, 7.63, 5.1], [0.69, 1.0, 7.39], [4.14, 8.35, 4.57], [2.57, 6.18, 6.69], [1.17, 8.9, 6.84], [0.95, 8.93, 1.7]], "Si": [[8.0, 10.07, 9.79], [0.51, 0.03, 9.97], [1.51, 8.29, 3.33], [3.01, 0.28, 1.24], [4.87, 9.9, 9.38], [6.79, 1.58, 4.54], [3.81, 6.9, 7.97], [7.35, 3.18, 1.68], [10.31, 9.91, 7.34], [4.5, 6.02, 0.19], [10.48, 3.12, 4.16], [2.26, 8.12, 10.09], [4.71, 1.65, 6.99], [6.08, 0.23, 1.67], [9.77, 5.18, 1.45], [4.89, 3.98, 5.09], [2.46, 5.73, 1.93], [9.07, 2.61, 9.72], [0.3, 2.82, 7.43], [7.22, 7.63, 1.11], [6.7, 7.37, 8.65], [5.46, 5.67, 2.91], [4.32, 8.38, 1.76], [8.98, 5.41, 7.2], [6.08, 8.55, 4.09], [7.46, 3.23, 7.23], [2.55, 9.82, 7.52], [1.01, 7.15, 7.2], [7.44, 0.09, 7.37], [3.26, 6.65, 5.02], [7.46, 5.16, 9.81], [4.1, 10.52, 4.36], [8.98, 8.2, 5.44], [1.18, 2.73, 1.15], [6.36, 6.24, 5.82], [4.4, 2.99, 1.52], [1.75, 1.36, 5.67], [2.41, 4.22, 6.78], [9.75, 1.09, 1.91], [8.1, 4.3, 4.26], [9.75, 7.45, 9.7], [0.08, 6.27, 4.35], [6.14, 2.09, 9.62], [4.99, 4.68, 8.1], [2.8, 2.0, 9.26], [9.82, 8.41, 2.14], [1.76, 5.1, 9.62]]}}, "density": {"method": "It's an input.", "g_per_cm3": 2.75}, "pressure": {"method": "The static pressure at that density, in r²SCAN+rVV10 by our DFT code.", "known_error": "It was within 1.5 GPa of VASP's in 19 films. It depends on the quench, and isn't a prediction of a deposited film's stress.", "caution": "Some of these results are doubtful; see the notes after them.", "gpa": -11.9, "notes_on_the_results": {"caution": ["At this density the quenched network is strongly stretched, so the values below aren't those of a film that is free of stress."]}}, "thermal_conductivity": {"method": "Calculated by the harmonic theory of Allen and Feldman, in r²SCAN+rVV10 without spin, by our plane-wave PAW DFT code. That relaxed the cell's atoms again at its volume, to 0.003 eV/Å, and found its force constants by perturbation theory, at 500 eV and the k-point (¼, ¼, ¼). They were interpolated to 4×4×4 wavevectors. The long-ranged forces of the Born charges are left out in this cell, where the filled and empty levels at that k-point, which may be a defect's, lie within 0.5 eV, and the levels there are smeared by 0.05 eV. A mode's diffusivity sums its couplings to the others by the heat flux, and we gave that sum's delta function a Gaussian's standard deviation of 1.7 meV, which is four spacings of the lower half of the modes. The modes have Bose–Einstein statistics, and the structure is frozen at every temperature. Anharmonicity, the long free paths of sound waves, any electrons' heat and a film's interfaces are left out.", "known_error": "It failed its check, and can read far too low. For 17 films of silicon nitride, silicon and carbon at room temperature, it gave a median 0.7 of the measured value, and 0.4 to 1.0 for eight in ten. It told them apart no better than one constant does. Hydrogenated silicon came out at a third of the measured value, and a bulk diamond-like carbon at under a tenth. Three carbon films read 0.8 to 1.5 at room temperature, and 0.4 to 0.9 at 100 K.", "cautions": ["Some of these results are doubtful; see the notes after them."], "at_300_k_w_per_m_k": 1.41, "along_x_y_and_z_at_300_k_w_per_m_k": [1.56, 1.34, 1.34], "by_temperature_w_per_m_k": {"100 K": 0.541, "150 K": 0.886, "200 K": 1.13, "250 K": 1.3, "300 K": 1.41, "400 K": 1.55, "500 K": 1.63, "600 K": 1.67}, "notes_on_the_results": {"cautions": ["In this cell, halving or doubling the Gaussian changes the value at 300 K by 11%.", "In this cell, halving or doubling the Gaussian changes the value at 100 K by 24%."]}}, "notes_on_the_results": {"remarks": ["1 of the 6 melts ended with crystallites or stacked layers, and is left out."]}, "run_times": ["r²SCAN+rVV10 relaxation, perturbation theory and Allen–Feldman sums in our DFT code (100 atoms): 390 s on 16 vCPUs (AMD EPYC)."]}